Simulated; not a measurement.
{"formula": "KLiMn2Si4O12", "space_group": "C2/m", "property": "electronic permittivity and Born charges", "method": {"name": "HSE06 perturbation theory, with the ions held, on the structure from r²SCAN+U (U = 1.7 eV on Mn), in its magnetic order", "program": "dft", "known_error": "In our tests of HSE06 on 15 magnetic insulators, beside four in which it gave no value or didn't finish, the electronic permittivity was typically 6% from the measured one, and no crystal's mean error was much over 10%, except in two compounds of Eu, whose values were 20 and 51% too high."}, "notes": ["The indices and the reflectance, at normal incidence, hold well below the gap and above the vibrations, and the polarisability is by Clausius and Mossotti's relation. A single permittivity is a mean over directions, and the single index and the reflectance follow from the mean electronic permittivity. The principal indices are listed lowest first, and the birefringence is their spread.", "Tensors have x along a and y in the plane of a and b, and a Born tensor is that of the atom at its site's listed position, with a row for each direction of the field. An element's sites are numbered in the structure's order.", "The structure's stability wasn't tested in HSE06.", "The remaining notes are on the crystal's structure and ground state.", "In our tests on oxides, the gap in r²SCAN with a U missed measured ones by 0.5 eV on average, and was about as often too wide as too narrow.", "r²SCAN+U can choose the wrong magnetic order, or give one to a crystal that really has none."], "values": {"electronic_permittivity": 2.83, "refractive_index": 1.68, "principal_refractive_indices": [1.614, 1.664, 1.765], "birefringence": 0.151, "reflectance_below_the_gap": 0.065, "electronic_polarisability_Å3_per_formula_unit": 21.4, "electronic_permittivity_tensor": [[2.75, 0, -0.05], [0, 3.11, 0], [-0.05, 0, 2.62]], "born_charges_e": [{"site": "K", "mean": 1.33, "tensor": [[1.19, 0, -0.05], [0, 1.21, 0], [-0.01, 0, 1.58]]}, {"site": "Li", "mean": 1.05, "tensor": [[1.26, 0, 0.11], [0, 1.23, 0], [-0.13, 0, 0.66]]}, {"site": "Mn", "mean": 2.64, "tensor": [[2.49, 0, 0.07], [0, 3.59, 0], [-0.02, 0, 1.84]]}, {"site": "Si", "mean": 3.29, "tensor": [[3.43, -0.03, 0], [-0.04, 3.37, -0.39], [0, -0.01, 3.05]]}, {"site": "O1", "mean": -1.47, "tensor": [[-1.33, 0, 0.14], [0, -2.04, 0], [0.15, 0, -1.05]]}, {"site": "O2", "mean": -1.81, "tensor": [[-1.17, 0, 0.02], [0, -2.89, 0], [0, 0, -1.38]]}, {"site": "O3", "mean": -1.79, "tensor": [[-1.67, -0.26, -0.12], [-0.4, -1.84, 0.55], [-0.03, 0.28, -1.86]]}, {"site": "O4", "mean": -1.77, "tensor": [[-2.37, 0.63, -0.01], [0.58, -1.47, 0.02], [0, 0, -1.45]]}]}, "measured": ["Measured: refractive index 1.636 (norrishite 1M, single crystal, at 589 nm, least principal value).", "Measured: refractive index 1.687 (norrishite 1M, single crystal, at 589 nm, middle principal value).", "Measured: refractive index 1.785 (norrishite 1M, single crystal, at 589 nm, greatest principal value)."], "structure": {"cell": {"a": 5.296, "b": 8.93, "c": 10.081, "beta": 97.83}, "sites": [["K", "2a", 0, 0, 0], ["Li", "2d", 0, 0.5, 0.5], ["Mn", "4h", 0, 0.1528, 0.5], ["Si", "8j", 0.0621, 0.3296, 0.2268], ["O", "4i", 0.1098, 0, 0.3969], ["O", "4i", 0.4528, 0, 0.8318], ["O", "8j", 0.106, 0.3212, 0.386], ["O", "8j", 0.2043, 0.2495, 0.8395]], "relaxed_in": "r²SCAN+U (U = 1.7 eV on Mn)", "starting_structure": "a measured one from the Crystallography Open Database"}, "ground_state": {"method": "r²SCAN+U", "program": "dft", "energy_above_hull_meV_per_atom": 0, "magnetic_order": "antiferromagnetic"}, "run_times": {"this_property": ["HSE06 single point (20 atoms, 24 k-points, spin-polarised): 3.1 min on 16 vCPUs (AMD EPYC).", "HSE06 DFPT permittivity and Born charges with their ground state (20 atoms, 24 k-points, further k-points of its own for the field's response, spin-polarised): 4.7 min on 32 vCPUs (AMD EPYC).", "Together these used 3.3 vCPU-hours."]}}